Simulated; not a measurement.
{"formula": "Cs4AgCa3F12", "space_group": "Im-3m", "property": "magnetic ground state among collinear orders", "method": {"name": "r²SCAN", "program": "dft", "known_error": "On insulators without a U in our tests, it told rightly whether a magnet has a net moment or is an antiferromagnet in 124 of 135, missed measured ordered moments by 0.4 μB on average, and gave an order to 9 of 22 that really have none. Its competing phases and elements may have used any of our builds. Put on one zero, their energies agreed within 0.13 meV per atom in nine of ten, but about one magnetic run in fifty ended in another state."}, "notes": ["The moments are spins alone, and a site's is that within a sphere whose radius is about 0.4 of its atom's shortest bond.", "A label such as F2 counts that element's sites, in the structure's order."], "caution": "Some of these results are doubtful; see the notes after them.", "values": {"magnetic_order": "antiferromagnetic", "kind_of_order_is_decided_in_this_method": true, "net_moment_μB_per_formula_unit": 0.0, "site_moments_μB": {"Ag": [0.59, -0.59], "F2": [0.11, -0.11, 0.03, -0.03]}, "list_of_orders_from_another_structure_or_filling": [{"order": "the ground state's order (spins opposed in half of the Ag–Ag pairs at 7.80 Å)", "energy_meV_per_magnetic_atom": -1.0}, {"order": "spins opposed in all of the Ag–Ag pairs at 7.80 Å", "energy_meV_per_magnetic_atom": 0.0}, {"order": "parallel spins", "energy_meV_per_magnetic_atom": 0}]}, "structure": {"cell": {"a": 9.007}, "sites": [["Cs", "8c", 0.25, 0.25, 0.25], ["Ag", "2a", 0, 0, 0], ["Ca", "6b", 0, 0.5, 0.5], ["F", "12d", 0.25, 0, 0.5], ["F", "12e", 0.2485, 0, 0]], "relaxed_in": "r²SCAN", "starting_structure": "a calculated one from the Alexandria database"}, "ground_state": {"method": "r²SCAN", "program": "dft", "energy_above_hull_meV_per_atom": 24}, "notes_on_the_results": {"notes": ["By their coarse meshes of k-points, the list's energies can be several meV off.", "The runs in the list of orders had another structure, spin state or filling of the orbitals than the ground state, so their energies don't measure the coupling of its spins.", "Spins are opposed in half of the Ag–Ag pairs at 7.80 Å and in 2/3 at 9.01 Å. The spins form alternating (110) layers, 6.4 Å apart. With its spins parallel, the net moment is 1.00 μB per formula unit, which counts the spin outside the spheres too. The spins lie 7.8 Å or more apart and hardly couple, so they would be paramagnetic at all but the lowest temperatures.", "This is the lowest state found from 11 collinear starts. The list's distances and energies, per Ag, are from rougher runs with fewer k-points, on one structure close to the final one. With the two compared states relaxed and with the full k-points, this state lies 1.0 meV per Ag below parallel spins.", "Parallel spins gain 126 meV per Ag on leaving the crystal's symmetry, under which the electrons share a degenerate level's orbitals equally. That comes from filling some of those orbitals rather than others, together with the distortion, and mostly from the filling if the atoms hardly move. The comparison of the orders allows for it.", "A distortion to a lower symmetry strains the crystal by up to 1.6% and shifts atoms by up to 0.09 Å, which is averaged out in the structure that is given. Before that averaging, Ag has 6 F (2 at 2.11 and 4 at 2.30 Å).", "Without a U, the gap in r²SCAN of a compound with moments on an open d shell can be several times too narrow."]}}